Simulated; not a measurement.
{"formula": "NaBH4", "space_group": "P4_2/nmc", "property": "relaxed structure and ground state", "method": {"name": "BEEF-vdW", "program": "VASP 6.6.1", "in_general": "The crystal is relaxed with density functional theory in VASP, a plane-wave PAW code, using BEEF-vdW, a nonlocal van der Waals functional that was trained on molecules, solids and surfaces, with spin. DFT starts from a learned potential's guess (PET-MAD or PET-OMat) where that lies near the starting structure, and from the starting structure too where the guess goes far. A few collinear magnetic orders are tried wherever a moment survives, and the relaxation keeps the starting symmetry unless such an order lowers it. All this is at 0 K, for perfectly ordered crystals, without zero-point energy, spin–orbit coupling or a Hubbard U. VASP gives the energies, forces and stresses, and our own optimiser moves the atoms and the cell, with the stress corrected for the finite cutoff.", "caveats": ["At room temperature it is cubic, with its BH₄ ions oriented at random. This is the ordered tetragonal form that it takes when cold."]}, "values": {"volume_Å3_per_atom": 9.44, "density_g_per_cm3": 1.11, "formation_energy_eV_per_atom": -0.322, "band_gap_eV": 6.65, "least_direct_gap_eV": 6.69, "magnetic_order": "none"}, "structure": {"origin_choice": 2, "cell": {"a": 4.388, "c": 5.884}, "sites": [["Na", "2a", 0.75, 0.25, 0.75], ["B", "2b", 0.75, 0.25, 0.25], ["H", "8g", 0.25, 0.5221, 0.6311]], "relaxed_in": "BEEF-vdW", "starting_structure": "a calculated one from the Materials Project", "before_relaxation": {"space_group": "P4_2/nmc", "origin_choice": 2, "cell": {"a": 4.276, "c": 5.799}, "sites": [["Na", "2a", 0.75, 0.25, 0.75], ["B", "2b", 0.75, 0.25, 0.25], ["H", "8g", 0.25, 0.5168, 0.6293]]}}, "notes_on_the_results": {"notes": ["Relaxed NaBH₄: space group P4_2/nmc, 12 atoms in the primitive cell, 9.44 Å³ per atom, 1.11 g/cm³", "Neighbours: Na has 12 H (4 at 2.46 and 8 at 2.59 Å). B has 4 H at 1.22 Å. H has 1 B at 1.22 Å and 3 Na (1 at 2.46 and 2 at 2.59 Å).", "Formation energy: −0.322 eV per atom, from bcc Na (space group Im-3m), α-rhombohedral B (space group R-3m) and H₂ molecules.", "Magnetism: no moments survive from a start with parallel spins.", "Band gap (BEEF-vdW): 6.65 eV, indirect, from Γ to a point near k = (0, 0, 0.21). At their nearest, the two edges' k-points lie 0.22 Å⁻¹ apart. The least direct gap is 6.69 eV, at a point near k = (0, 0, 0.18). Here k is in the reciprocal axes of the conventional cell."]}, "run_times": {"this_calculation": ["VASP, BEEF-vdW single point (12 atoms, 36 k-points, spin-polarised, light settings): 18 s on 16 vCPUs (Intel Xeon).", "The learned potential PET-OMat, finite-difference Hessian to precondition DFT's relaxation, 2 runs (12 atoms): 10 to 12 s each on 4 vCPUs (AMD EPYC).", "VASP, BEEF-vdW relaxation, 2 runs (12 atoms): 42 s (245 k-points, 3 steps) and 46 s (36 k-points, 4 steps) on 16 vCPUs.", "VASP, BEEF-vdW single point with band energies (12 atoms, 72 k-points, bands at 88 k-points): 43 s on 16 vCPUs (AMD EPYC).", "Together these used 41 vCPU-minutes."]}}